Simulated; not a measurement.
{"material": "amorphous Ge₄₆As₁₁Se₃₁S₁₂", "nominal_atomic_percent": {"As": 11.0, "Ge": 46.0, "S": 12.0, "Se": 31.0}, "how_its_cells_were_made": "A learned potential (a NEP) cooled 6 melts of about 100 atoms (starting temperature 1200 K) at 0.7 K/ps, under 0.3 GPa, and another, PET-MAD, annealed them. VASP, in r²SCAN+rVV10 without spin, then relaxed each glass's atoms and volume at 0 K. The melts were cooled under a load, which was chosen to bring six trial glasses near their measured densities. So fast a quench leaves more disorder than a real glass has, and the composition may really crystallise or unmix.", "cell": "Number 5 of 6. One cell's values scatter about the glass's.", "atoms_in_the_cell": {"As": 10, "Ge": 45, "S": 12, "Se": 30}, "structure": {"method": "A learned potential's quench, last relaxed in r²SCAN+rVV10 by our DFT code.", "cubic_cell_side_angstrom": 13.673, "positions_angstrom": {"As": [[9.27, 5.7, 6.59], [9.37, 3.49, 9.92], [6.98, 9.12, 10.87], [11.66, 3.44, 9.02], [6.31, 4.2, 0.15], [13.08, 5.73, 5.96], [11.24, 4.25, 6.67], [4.53, 6.19, 11.16], [3.11, 6.33, 5.78], [4.95, 9.93, 9.81]], "Ge": [[6.03, 12.0, 2.35], [12.59, 5.25, 12.08], [10.15, 4.64, 0.58], [2.18, 6.14, 3.51], [4.12, 10.31, 13.03], [5.55, 6.5, 5.48], [11.87, 0.95, 8.5], [1.52, 3.76, 3.21], [12.05, 6.93, 3.93], [9.37, 5.9, 10.55], [4.18, 7.66, 9.2], [1.84, 12.27, 8.13], [3.77, 9.49, 2.84], [5.42, 11.19, 7.64], [10.26, 2.47, 5.12], [7.33, 7.72, 2.36], [9.02, 6.4, 12.97], [11.86, 0.64, 5.87], [8.98, 10.62, 10.0], [1.69, 7.42, 9.1], [8.23, 3.91, 7.84], [7.73, 0.05, 10.87], [2.29, 9.17, 5.41], [7.42, 13.47, 0.77], [8.66, 4.48, 4.4], [1.2, 0.01, 10.93], [0.98, 11.28, 5.18], [5.27, 8.01, 12.53], [3.21, 3.92, 6.28], [6.77, 6.62, 0.22], [4.75, 0.34, 10.61], [6.14, 4.39, 4.4], [6.07, 6.68, 7.9], [0.63, 8.77, 7.28], [8.87, 9.42, 1.31], [0.83, 5.0, 8.8], [0.35, 0.61, 4.32], [9.47, 12.07, 3.76], [8.0, 7.57, 9.22], [2.03, 12.25, 1.49], [4.97, 4.41, 2.2], [12.16, 5.18, 1.98], [11.38, 13.43, 10.77], [10.51, 12.26, 0.32], [2.22, 6.39, 12.44]], "S": [[13.08, 6.4, 0.26], [6.19, 4.51, 8.51], [5.04, 2.81, 5.56], [1.94, 13.29, 5.72], [5.65, 9.98, 1.3], [1.73, 11.62, 10.41], [8.32, 11.33, 0.04], [9.29, 9.18, 8.3], [3.19, 10.43, 7.3], [6.04, 12.48, 11.73], [11.3, 3.51, 12.56], [1.29, 3.03, 5.35]], "Se": [[13.32, 11.05, 7.3], [3.33, 2.69, 2.08], [13.1, 0.16, 12.45], [12.16, 7.8, 6.79], [3.86, 12.15, 3.38], [0.63, 7.9, 3.32], [2.09, 9.82, 0.8], [11.63, 6.7, 10.42], [2.99, 3.75, 8.6], [10.64, 10.28, 2.65], [1.01, 4.4, 11.26], [3.81, 6.51, 1.81], [7.24, 11.69, 4.41], [11.15, 11.03, 11.0], [4.31, 13.48, 8.35], [6.47, 1.99, 10.48], [6.24, 8.51, 4.38], [9.59, 0.6, 12.3], [10.54, 12.28, 5.85], [8.28, 3.24, 1.23], [9.53, 0.22, 2.24], [0.66, 1.04, 8.81], [3.01, 1.2, 11.94], [8.43, 1.85, 6.61], [1.15, 8.25, 11.25], [9.21, 6.46, 3.1], [13.32, 3.01, 2.01], [8.45, 12.7, 8.88], [13.63, 11.98, 3.1], [10.16, 8.48, 13.22]]}}, "density": {"method": "The volume that VASP's r²SCAN+rVV10 gave after the learned potential's quench.", "known_error": "It was about 4% under the measured density in 32 chalcogenide glasses and films.", "g_per_cm3": 4.4}, "thermal_conductivity": {"method": "Calculated by the harmonic theory of Allen and Feldman, in r²SCAN+rVV10 without spin, by our plane-wave PAW DFT code. That relaxed the cell's atoms again at its volume, to 0.003 eV/Å, and found its force constants by perturbation theory, at 300 eV and Γ. They were interpolated to 4×4×4 wavevectors. The long-ranged forces of the Born charges are left out in this cell, where the filled and empty levels at that k-point, which may be a defect's, lie within 0.5 eV, and the levels there are smeared by 0.05 eV. A mode's diffusivity sums its couplings to the others by the heat flux, and we gave that sum's delta function a Gaussian's standard deviation of 0.5 meV, which is four spacings of the lower half of the modes. The modes have Bose–Einstein statistics, and the structure is frozen at every temperature. Anharmonicity, the long free paths of sound waves, any electrons' heat and a film's interfaces are left out.", "known_error": "It usually reads low, and it failed its check on changes. For about 35 chalcogenide glasses and films at room temperature, it gave a median of about 0.75 of the measured value, and 0.6 to 1.15 for eight in ten. Most bulk selenides read about 0.7, as did Ge₂Sb₂Te₅, the best-measured film, while one laboratory's films and two Te-rich glasses mostly read high. It followed the changes among bulk Ge–Ga–Se glasses, but among like tellurides it did worse than assuming none. Other temperatures are unchecked, and many such glasses soften or crystallise below 600 K.", "at_300_k_w_per_m_k": 0.183, "along_x_y_and_z_at_300_k_w_per_m_k": [0.224, 0.143, 0.181], "by_temperature_w_per_m_k": {"100 K": 0.16, "150 K": 0.173, "200 K": 0.178, "250 K": 0.181, "300 K": 0.183, "400 K": 0.185, "500 K": 0.185, "600 K": 0.186}}, "run_times": ["r²SCAN+rVV10 relaxation, perturbation theory and Allen–Feldman sums in our DFT code (97 atoms): 663 s on 16 vCPUs (AMD EPYC)."]}